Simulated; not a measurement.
{"formula": "ScNiGe3", "space_group": "Cmmm", "property": "electric field gradients and quadrupole couplings", "method": {"name": "r²SCAN", "program": "our DFT code", "known_error": "In our tests on 74 crystals, 83 quadrupole couplings of various elements lay typically 10% from the measured ones, and within 25% four times in five, though small ones can be far off."}, "notes": ["The gradients are for atoms at rest. Vzz is the tensor's principal value of largest size. A coupling is the size of eQVzz/h, for the isotope's tabulated quadrupole moment Q (Stone, IAEA, INDC(NDS)-0833, 2021). A site's number counts its element's sites in the structure's order.", "The gradient at Ni is less sure than the known error says. In our repeats of gradients over 0.3 × 10²¹ V/m² that passed our other checks, our DFT code's and VASP's sizes differed by over a quarter at 17 of 48 sites of Ni and 12 of 44 of Ir, against 4% of all others."], "caution": "Some of these results are doubtful; see the notes after them.", "values": {"sites": {"Sc": {"Vzz_1e21_V_per_m2": 0.49, "asymmetry": 0.95, "Vzz_axis": "along b", "isotope": "45Sc", "quadrupole_coupling_size_MHz": 2.63, "highest_NQR_line_MHz": 0.508}, "Ni": {"Vzz_1e21_V_per_m2": -2.86, "asymmetry": 0.23, "isotope": "61Ni", "quadrupole_coupling_size_MHz": 11.2, "highest_NQR_line_MHz": 5.66}, "Ge1": {"Vzz_1e21_V_per_m2": 11.0, "asymmetry": 0.1, "isotope": "73Ge", "quadrupole_coupling_size_MHz": 52.3, "highest_NQR_line_MHz": 8.71}, "Ge2": {"Vzz_1e21_V_per_m2": 10.6, "asymmetry": 0.05, "isotope": "73Ge", "quadrupole_coupling_size_MHz": 50.3, "highest_NQR_line_MHz": 8.38}, "Ge3": {"Vzz_1e21_V_per_m2": 7.14, "asymmetry": 0.9, "isotope": "73Ge", "quadrupole_coupling_size_MHz": 33.8, "highest_NQR_line_MHz": 5.25}}}, "structure": {"cell": {"a": 3.998, "b": 21.199, "c": 3.964}, "sites": [["Sc", "4i", 0, 0.1688, 0], ["Ni", "4j", 0, 0.3879, 0.5], ["Ge", "4i", 0, 0.442, 0], ["Ge", "4j", 0, 0.0584, 0.5], ["Ge", "4j", 0, 0.2828, 0.5]], "relaxed_in": "r²SCAN", "starting_structure": "a calculated one from the Open Quantum Materials Database"}, "ground_state": {"method": "r²SCAN", "program": "our DFT code", "energy_above_hull_meV_per_atom": 39, "magnetic_order": "none"}, "notes_on_the_results": {"notes": ["At Ni, Ge1, Ge2 and Ge3, a coarser mesh of k-points may change the gradient by up to a quarter, or by 0.04 × 10²¹ V/m² where it is small.", "Where the asymmetry is near 1, Vzz's sign and axis say little."]}, "run_times": {"this_property": ["Our DFT code, r²SCAN single point with electric field gradients, 2 runs (10 atoms): 19 s (1,152 k-points) and 26 s (2,520 k-points) on 16 vCPUs (AMD EPYC)."]}}